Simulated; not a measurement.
{"formula": "Rb2NbCl4F2", "space_group": "C2/m", "property": "relaxed structure and formation energy", "method": {"name": "r²SCAN+rVV10", "program": "dft"}, "notes": ["A learned potential took the relaxation's first steps, and DFT finished it. No distortion of lower symmetry was looked for, except any that an order of spins or orbitals brings, so the crystal may be unstable against one.", "The hull is built from a list of measured and predicted phases of these elements, in the same method. Most of those were relaxed by a learned potential and then loosely by DFT, which in a few left the potential's cell as it was.", "In our tests the cohesive energies of 22 transition metals missed by 0.4 eV per atom on average, and a compound carries its elements' errors in proportion.", "A label such as Cl1 counts that element's sites, in the structure's order.", "The formation energy is relative to bcc Rb, bcc Nb, Cl₂ molecules and F₂ molecules.", "Our list of phases has no other structure of this formula, so none was compared.", "Its gap is called direct or indirect in the zone of the magnetic cell, which is twice as large as the crystal's primitive cell and folds its bands.", "Without a U, the gap in r²SCAN+rVV10 of a compound with moments on an open d shell can be several times too narrow.", "r²SCAN+rVV10 can choose the wrong magnetic order, or give one to a crystal that really has none."], "structure": {"cell": {"a": 8.945, "b": 10.079, "c": 6.751, "beta": 131.69}, "sites": [["Rb", "4g", 0, 0.2819, 0], ["Nb", "2c", 0, 0, 0.5], ["Cl", "4h", 0, 0.2439, 0.5], ["Cl", "4i", 0.1932, 0, 0.9791], ["F", "4i", 0.2502, 0, 0.5831]], "relaxed_in": "r²SCAN+rVV10", "before_relaxation": {"source": "a calculated one, made by putting other elements into a structure from the Materials Project or the Crystallography Open Database and relaxing it with the learned potential PET-OMat", "space_group": "C2/m", "cell": {"a": 9.562, "b": 10.474, "c": 7.026, "beta": 132.85}, "sites": [["Rb", "4g", 0, 0.2813, 0], ["Nb", "2c", 0, 0, 0.5], ["Cl", "4h", 0, 0.2359, 0.5], ["Cl", "4i", 0.1785, 0, 0.9667], ["F", "4i", 0.2469, 0, 0.5989]]}}, "values": {"formation_energy_eV_per_atom": -2.462, "energy_above_hull_meV_per_atom": 0, "cohesive_energy_eV_per_atom": 4.18, "band_gap_eV": 1.29, "gap_is_direct": true, "least_direct_gap_eV": 1.29, "density_g_per_cm3": 3.24, "volume_Å3_per_atom": 25.25, "magnetic_order": "antiferromagnetic", "kind_of_order_is_decided_in_this_method": true, "net_moment_μB_per_formula_unit": 0.0, "dimensions_of_bonding": 3, "is_polar": false, "nearest_neighbours_Å": {"Nb–F": 1.91, "Nb–Cl": 2.45, "Rb–F": 3.06}, "neighbours": {"Rb": "2 F at 3.06 Å (88° apart) and 8 Cl at 3.37 to 3.45 Å", "Nb": "2 F at 1.91 Å (180° apart) and 4 Cl (2 at 2.45 and 2 at 2.46 Å) [NbF₂Cl₄ octahedron]", "Cl1": "1 Nb at 2.46 Å and 4 Rb (2 at 3.37 and 2 at 3.40 Å)", "Cl2": "1 Nb at 2.45 Å and 4 Rb (2 at 3.38 and 2 at 3.45 Å)", "F": "1 Nb at 1.91 Å and 2 Rb at 3.06 Å"}, "lowest_mixture_of_other_formulas": [{"formula": "Rb2NbCl6", "space_group": "Fm-3m", "share_of_atoms": 0.333, "formation_energy_eV_per_atom": -2.006, "structure_is_from": "the Materials Project"}, {"formula": "RbNbF6", "space_group": "R-3", "share_of_atoms": 0.296, "formation_energy_eV_per_atom": -3.442, "structure_is_by_analogy": true}, {"formula": "Rb3Nb2Cl9", "space_group": "P6_3/mmc", "share_of_atoms": 0.259, "formation_energy_eV_per_atom": -1.964, "structure_is_by_analogy": true}, {"formula": "RbCl", "space_group": "Pm-3m", "share_of_atoms": 0.111, "formation_energy_eV_per_atom": -2.282, "structure_is_from": "the Materials Project"}], "energy_above_that_mixture_meV_per_atom": -10}, "notes_on_the_results": {"notes": ["The RbCl in the mixture lies 5 meV per atom below its usual form, which is in space group Fm-3m (COD 9009736).", "The relaxed crystal is itself among the listed phases, one from our own calculations."], "on_the_method": {"known_error": "On compounds with a large volume per atom in our tests, it missed measured formation enthalpies by 0.06 eV per atom and volumes by 1.7% on average. Its competing phases and elements may have used any of our builds. Put on one zero, their energies agreed within 0.13 meV per atom in nine of ten, but about one magnetic run in fifty ended in another state."}}, "run_times": {"relaxation_and_ground_state": ["r²SCAN+rVV10 single point, 5 runs (9 atoms, 48 k-points): from 10 s (light settings) to 17 s (spin-polarised, light settings) on 4 vCPUs (Intel Xeon), summing to 76 s.", "r²SCAN+rVV10 single point, 8 runs (spin-polarised): from 4 s (18 atoms, 24 k-points, light settings) to 20 s (18 atoms, 96 k-points) on 16 vCPUs, summing to 82 s.", "r²SCAN+rVV10 relaxation (9 atoms, 48 k-points, spin-polarised, 7 steps): 12 s on 16 vCPUs (Intel Xeon).", "r²SCAN+rVV10 single point with band energies, 2 runs (18 atoms, 96 k-points, spin-polarised): 22 s (bands at 21 k-points) and 36 s (bands at 54 k-points) on 16 vCPUs.", "Together these used 46 vCPU-minutes."]}}